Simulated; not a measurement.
{"formula": "ThReB4", "space_group": "Cmmm", "property": "surface energy and work function", "of": {"face": "(1 1 0)", "termination": "2 B, with Th at 0.41 Å beneath it as cut"}, "method": {"name": "r²SCAN on a slab", "program": "dft", "known_error": "In our r²SCAN tests, work functions were 0.2 eV too low on average and up to 0.7 (37 faces of 16 crystals), and five elements' mean surface energies within 21% of measurement; compounds' are untested."}, "notes": ["The surface stress is rough: in our test on one face of a metal, it went from 0.8 to 1.9 N/m with the mesh and the thickness.", "The cut breaks 35.2 Th–B (2.84 to 2.85 Å), 8.8 B–B (1.88 to 1.95 Å), 8.8 Th–Re (3.04 Å) and 8.8 Th–Th (3.80 to 3.87 Å) bonds per nm², for the two new faces together.", "The slab is bare and stoichiometric. A learned potential (PET-OMat) chose its cut and starting positions, from which r²SCAN relaxed it. A reconstruction may have been missed, and no other thickness was tried.", "The values leave out spin–orbit coupling."], "values": {"surface_energy_J_per_m2": 2.37, "work_function_eV": 3.79, "tensile_surface_stress_averaged_over_directions_N_per_m": 4.1, "outer_atoms_move_out_from_slab_middle_A": {"B": -0.13}}, "structure": {"cell": {"a": 7.479, "b": 9.57, "c": 3.739}, "sites": [["Th", "4i", 0, 0.1985, 0], ["Re", "4g", 0.3182, 0, 0], ["B", "4h", 0.1307, 0, 0.5], ["B", "4j", 0, 0.411, 0.5], ["B", "8q", 0.2186, 0.345, 0.5]], "relaxed_in": "r²SCAN", "starting_structure": "a calculated one from the Materials Project", "slab": {"atoms": 24, "thickness_A": 11.8, "surface_cell": {"a": 3.74, "b": 6.07, "gamma": 90.0}}}, "ground_state": {"method": "r²SCAN", "program": "dft", "energy_above_hull_meV_per_atom": 0, "magnetic_order": "none"}, "run_times": {"this_property": ["The learned potential PET-OMat, first guess at the structure, which DFT may not use (12 atoms): 8 s on 4 vCPUs (Intel Xeon).", "The learned potential PET-OMat, screening and relaxations of candidate slabs, 3 runs (at most 112 atoms): from 51 s (1 face) to 2.3 min (12 faces) on 16 vCPUs, summing to 4.1 min.", "r²SCAN relaxation in a fixed cell, 3 runs (cell with vacuum): from 25 s (24 atoms, 60 k-points, 6 steps) to 69 s (60 atoms, 30 k-points, 7 steps) on 16 vCPUs (AMD EPYC), summing to 2.0 min.", "r²SCAN single point, 6 runs: from 17 s (12 atoms, 1,485 k-points) to 47 s (60 atoms, 56 k-points, cell with vacuum) on 16 vCPUs (AMD EPYC), summing to 2.5 min.", "Together these used 2.3 vCPU-hours.", "These runs were for 3 cuts of its faces together."]}}